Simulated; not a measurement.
{"formula": "LaRhS", "space_group": "P-6m2", "property": "relaxed structure and formation energy", "method": {"name": "r²SCAN", "program": "dft", "known_error": "On compounds other than oxides and halides in our tests, it missed measured formation enthalpies by 0.06 eV per atom and volumes by 1.6% on average. Its competing phases and elements may have used any of our builds. Put on one zero, their energies agreed within 0.13 meV per atom in nine of ten, but about one magnetic run in fifty ended in another state."}, "notes": ["The hull is built from a list of measured and predicted phases of these elements, in the same method. Most of those were relaxed by a learned potential and then loosely by DFT, which in a few left the potential's cell as it was.", "In our tests the cohesive energies of 22 transition metals missed by 0.4 eV per atom on average, and a compound carries its elements' errors in proportion.", "The states at the Fermi level are averaged over about 0.1 eV.", "The formation energy is relative to double hcp La, fcc Rh and orthorhombic S₈.", "Our list of phases has no other structure of this formula, so none was compared."], "structure": {"cell": {"a": 4.228, "c": 3.849}, "sites": [["La", "1a", 0, 0, 0], ["Rh", "1d", "1/3", "2/3", 0.5], ["S", "1f", "2/3", "1/3", 0.5]], "relaxed_in": "r²SCAN", "before_relaxation": {"source": "a calculated one from the Alexandria database", "space_group": "P3m1", "cell": {"a": 4.246, "c": 3.84}, "sites": [["La", "1a", 0, 0, 0], ["Rh", "1b", "1/3", "2/3", 0.4915], ["S", "1c", "2/3", "1/3", 0.5062]]}}, "values": {"formation_energy_eV_per_atom": -1.531, "energy_above_hull_meV_per_atom": 112, "cohesive_energy_eV_per_atom": 5.64, "band_gap_eV": 0.0, "states_at_fermi_level_per_eV_per_atom": 0.1, "unenhanced_sommerfeld_coefficient_mJ_per_K2_per_mol_of_atoms": 0.22, "density_g_per_cm3": 7.63, "volume_Å3_per_atom": 19.87, "magnetic_order": "none", "dimensions_of_bonding": 3, "is_polar": false, "nearest_neighbours_Å": {"Rh–S": 2.44, "La–Rh": 3.11}, "neighbours": {"La": "6 Rh at 3.11 Å, 6 S at 3.11 Å and 2 La at 3.85 Å [LaS₆ trigonal prism]", "Rh": "3 S at 2.44 Å and 6 La at 3.11 Å [RhS₃ trigonal plane]", "S": "3 Rh at 2.44 Å and 6 La at 3.11 Å"}, "shortest_distances_of_other_pairs_Å": {"Rh–Rh": 3.85}, "lowest_mixture_of_other_formulas": [{"formula": "La2S3", "space_group": "Pnma", "share_of_atoms": 0.556, "formation_energy_eV_per_atom": -2.517, "structure_is_from": "the Materials Project"}, {"formula": "LaRh3", "space_group": "P6_3/mmc", "share_of_atoms": 0.444, "formation_energy_eV_per_atom": -0.553, "structure_is_from": "the Materials Project"}], "energy_above_that_mixture_meV_per_atom": 112}, "notes_on_the_results": {"notes": ["DFT reaches this structure both by itself and after a learned potential has taken the relaxation's first steps. No distortion of lower symmetry was looked for, except any that an order of spins or orbitals brings, so the crystal may be unstable against one.", "The crystal's relaxation began in space group P3m1 with 3 atoms in the primitive cell, and ended within 0.03 Å of the higher symmetry of space group P-6m2.", "Through its 6 S, La shares faces with 2 La, edges with 6 La and 6 Rh, and corners with 12 La (La–S–La 134°) and 6 Rh. Through its 3 S, Rh shares edges with 6 La, and corners with 6 La and 6 Rh (Rh–S–Rh 120°).", "No lower state came from starting with parallel spins.", "It has no gap, as the valence and conduction bands overlap, by at least 0.41 eV."]}, "run_times": {"relaxation_and_ground_state": ["The learned potential PET-MAD, first guess at the structure, which DFT may not use (3 atoms): 17 s on 4 vCPUs (AMD EPYC).", "r²SCAN single point, 5 runs (3 atoms): from 6 s to 17 s (both of those: 675 k-points, spin-polarised, light settings) on 4 vCPUs, summing to 53 s.", "r²SCAN relaxation, 2 runs (3 atoms): 14 s (336 k-points, 3 steps) and 20 s (750 k-points, 10 steps) on 4 vCPUs (Intel Xeon).", "r²SCAN relaxation (3 atoms, 4,131 k-points, 4 steps): 17 s on 16 vCPUs (Intel Xeon).", "r²SCAN single point with band energies, 3 runs (3 atoms, 810 k-points): from 8 s (bands at 9 k-points) to 26 s (bands at 422 k-points) on 4 vCPUs (Intel Xeon), summing to 48 s.", "r²SCAN single point with band energies (3 atoms, 810 k-points, bands at 1,401 k-points): 7 s on 16 vCPUs (AMD EPYC).", "Together these used 17 vCPU-minutes."]}}